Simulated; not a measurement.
{"formula": "CaCu2O3", "space_group": "Pmmn", "property": "pair of antisites", "of": {"defect": "Ca and Cu on each other's sites", "charge": 0}, "method": {"name": "r²SCAN supercell, relaxed in a fixed cell", "program": "our DFT code", "known_error": "It wasn't checked against measurement; in seven tests a larger cell changed it by up to 0.34 eV, and may change it by more where the two atoms aren't neighbours or leave their sites."}, "notes": ["Two nearby atoms of unlike elements, from among Ca and Cu, were exchanged in an antiferromagnetic supercell of 96 atoms that repeats every 10.7 Å, and all atoms were relaxed in the fixed cell.", "Only the neutral defect was calculated, though in a crystal with a gap a charged one may cost less.", "The remaining notes are on the crystal's structure and ground state.", "r²SCAN can choose the wrong magnetic order, or give one to a crystal that really has none."], "caution": "The crystal's structure or ground state is in some doubt; see the notes after the results.", "structure": {"origin_choice": 2, "cell": {"a": 4.046, "b": 10.249, "c": 3.524}, "sites": [["Ca", "2a", 0.25, 0.25, 0.1164], ["Cu", "4e", 0.25, 0.5846, 0.377], ["O", "2b", 0.25, 0.75, 0.1526], ["O", "4e", 0.25, 0.0844, 0.5908]], "relaxed_in": "r²SCAN", "starting_structure": "a calculated one from the Materials Project"}, "values": {"energy_to_exchange_two_nearby_atoms_eV": 1.37}, "ground_state": {"method": "r²SCAN", "program": "our DFT code", "energy_above_hull_meV_per_atom": 36, "magnetic_order": "antiferromagnetic"}, "notes_on_the_results": {"notes": ["The cheapest pair is Ca–Cu (3.16 Å), whose exchange takes 1.37 eV.", "The mean distance to the atoms that were nearest to each site goes from 2.31 to 2.11 Å with Cu on Ca's site (4 O, which end at 1.92 to 2.46 Å) and from 1.95 to 2.25 Å with Ca on Cu's site (4 O). The distances that shorten by 0.4 Å or more, to under 3.6 Å, are 1 Ca–Cu from 3.52 to 2.92 Å, 1 Ca–O from 3.27 to 2.39 Å, 1 Ca–Cu from 3.76 to 3.10 Å, 1 Ca–Cu from 3.77 to 3.30 Å, 1 Ca–O from 3.96 to 3.10 Å, 1 Cu–O from 3.22 to 2.61 Å and 5 more, which may include new bonds. Besides, 1 Ca and 1 O move by 0.6 to 0.7 Å.", "The exchanged atoms' moments: Cu −0.6 μB, against −0.5 on its own site. Each is counted in a sphere whose size follows the atom's shortest bond, so part of a change can come from that. The crystal's gap in r²SCAN is 1.16 eV, and the swap leaves 1.0 empty states in it, about 0.8 eV above the valence band.", "A learned potential (PET-OMat) gave DFT its first guesses, and found no other low minimum by pushing the atoms around this pair, leaving aside any in which it goes back. Also relaxed: Ca–Cu (3.55 Å), 0.10 eV higher; Ca–Cu (3.19 Å), 0.29 eV higher.", "The remaining notes are on the crystal's structure and ground state.", "An estimate puts this formula's other structure higher. It rests on a stored DFT result in VASP's r²SCAN, shifted by a fit to the scale of our DFT code's r²SCAN. Only the shift depends on a structure that a learned potential relaxed.", "Without a U, the gap in r²SCAN of a compound with moments on an open d shell can be several times too narrow."]}, "run_times": {"this_property": ["The learned potential PET-OMat, relaxations of a supercell with an antisite pair (96 atoms, 3 defect positions): 61 s on 16 vCPUs (AMD EPYC).", "Our DFT code, r²SCAN relaxation in a fixed cell, 6 runs (96 atoms, 5 k-points, spin-polarised): from 87 s (5 steps) to 1.9 min (6 steps) on 16 vCPUs (AMD EPYC), summing to 9.8 min.", "Our DFT code, r²SCAN single point, 6 runs (spin-polarised): from 13 s (24 atoms, 80 k-points) to 3.2 min (96 atoms, 20 k-points) on 16 vCPUs (AMD EPYC), summing to 9.3 min.", "Our DFT code, r²SCAN single point (24 atoms, 20 k-points, spin-polarised): 15 s on 4 vCPUs (AMD EPYC).", "Together these used 5.4 vCPU-hours.", "Its runs, timed or not, include those on the perfect crystal."]}}